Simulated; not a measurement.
{"formula": "BaSrY4O8", "space_group": "Pmc2_1", "property": "orbital make-up of the electronic states", "method": {"name": "r²SCAN, with Löwdin's projections of the states", "program": "our DFT code", "known_error": "In our tests on 61 crystals, our DFT code and VASP agreed within 0.05 eV on a centre and 1 point on a share nine times in ten, but another choice of orbitals often changes a share by 10 to 60% of itself, and typically moves a centre by 0.1 eV, or by 0.3 for an early metal's d and 0.7 for a metal's p."}, "notes": ["Our DFT code projects the states on free atoms' orbitals, made orthogonal by Löwdin's method, and our own script averages over energy, so counts and shares are approximate.", "A shell's centre is the mean energy of the middle 80% of its filled states, over all its element's atoms, and its marks are the means around their 10% and 90% points. Its count includes its share of the bonds, so a formally empty shell has one too.", "What a shell has below the lowest energy that is counted, as in the 2s bands of N, O and F, is left out, so its count can be short.", "Energies are from the valence-band top, and states are counted down to −12 eV, or −17 for Ba 5p. A shell may have gaps between its marks, so its centre is a mean and needn't be a level. Weight in a distant band can pull a mark far out, and the centre too.", "The shares of the highest filled and the lowest empty state are means over any states that are degenerate with them. Those within 0.3 eV can differ, since a flatter band nearby can outweigh that state.", "The rest of the states lies in shells that aren't named, such as most elements' outer s, or in no orbital, as between the atoms. Most metals' empty p shells aren't projected on, so their neighbours' counts and shares take in part of that weight.", "The empty d shells of Ba and Sr are projected on for the shares, and not for the counts.", "The d shells of Ba, Sr and Y are wide enough to take in part of the neighbours' states, so their weight in the filled states can be too high.", "These states are calculated without spin–orbit coupling, which would split Ba 5p.", "The remaining notes are on the crystal's structure and ground state.", "The gap in r²SCAN is typically 20 to 30% too narrow, by our tests."], "structure": {"cell": {"a": 3.432, "b": 12.039, "c": 10.248}, "sites": [["Ba", "2a", 0, 0.1, 0], ["Sr", "2b", 0.5, 0.3987, 0.4934], ["Y", "2a", 0, 0.1428, 0.6709], ["Y", "2a", 0, 0.3628, 0.17], ["Y", "2b", 0.5, 0.1438, 0.3256], ["Y", "2b", 0.5, 0.3658, 0.8209], ["O", "2a", 0, 0.0337, 0.2654], ["O", "2a", 0, 0.2732, 0.3703], ["O", "2a", 0, 0.3304, 0.67], ["O", "2a", 0, 0.4233, 0.9573], ["O", "2b", 0.5, 0.0893, 0.5372], ["O", "2b", 0.5, 0.1793, 0.8165], ["O", "2b", 0.5, 0.2345, 0.129], ["O", "2b", 0.5, 0.4663, 0.2315]], "relaxed_in": "r²SCAN", "starting_structure": "a calculated one from the Materials Project"}, "values": {"filled_shells": {"Ba 5p": {"electrons_per_atom": 5.9, "centre_eV": -10.55, "lower_mark_eV": -11.2, "upper_mark_eV": -9.1}, "Y 4d": {"electrons_per_atom": 1.2, "centre_eV": -1.88, "lower_mark_eV": -2.6, "upper_mark_eV": -0.9}, "O 2p": {"electrons_per_atom": 5.1, "centre_eV": -1.3, "lower_mark_eV": -2.4, "upper_mark_eV": -0.4}}, "shares_within_0.3_eV_of_the_valence_band_top_percent": {"O 2p": 94, "Y 4d": 2, "Sr 4d": 1, "Ba 5d": 1, "the rest": 3}, "shares_within_0.3_eV_of_the_conduction_band_bottom_percent": {"Ba 5d": 48, "Y 4d": 35, "O 2p": 7, "Sr 4d": 6, "the rest": 4}, "shares_of_the_highest_filled_state_percent": {"O 2p": 96, "Y 4d": 1, "the rest": 3}, "shares_of_the_lowest_empty_state_percent": {"Ba 5d": 44, "Y 4d": 36, "Sr 4d": 9, "O 2p": 6, "the rest": 4}}, "ground_state": {"method": "r²SCAN", "program": "our DFT code", "energy_above_hull_meV_per_atom": 4, "magnetic_order": "none"}, "notes_on_the_results": {"notes": ["The highest energy at which Ba 5p holds most of the states is −9.73 eV, and the next band begins 6.80 eV above that."]}, "run_times": {"this_property": ["Our DFT code, r²SCAN single point with density of states, 2 runs (28 atoms, 63 k-points, 480-point k-mesh for the density of states): 1.8 to 2.2 min each on 16 vCPUs (AMD EPYC).", "Of these, the runs added for the analysis of the shells (methods run: r²SCAN) used 28 vCPU-minutes.", "Of these, the runs added for the analysis of the band edges (methods run: r²SCAN) used 36 vCPU-minutes.", "A calculation may also rest on runs that weren't added for it."]}}